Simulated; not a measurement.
{"formula": "Li3Pd4As", "space_group": "I4/mmm", "property": "relaxed structure and formation energy", "method": {"name": "r²SCAN", "program": "dft", "known_error": "On alloys and other crystals with few anions or none in our tests, it missed measured formation enthalpies by 0.05 eV per atom and volumes by 1.5% on average. Its competing phases and elements may have used any of our builds. Put on one zero, their energies agreed within 0.13 meV per atom in nine of ten, but about one magnetic run in fifty ended in another state."}, "notes": ["A learned potential took the relaxation's first steps, and DFT finished it. No distortion of lower symmetry was looked for, except any that an order of spins or orbitals brings, so the crystal may be unstable against one.", "The hull is built from a list of measured and predicted phases of these elements, in the same method. Most of those were relaxed by a learned potential and then loosely by DFT, which in a few left the potential's cell as it was.", "In our tests the cohesive energies of 22 transition metals missed by 0.4 eV per atom on average, and a compound carries its elements' errors in proportion.", "The states at the Fermi level are averaged over about 0.1 eV.", "A label such as Li1 counts that element's sites, in the structure's order.", "The formation energy is relative to bcc Li, fcc Pd (ferromagnetic in r²SCAN, unlike the real metal; the moments lower that metal by about 10 meV per Pd atom) and black As (not its usual form).", "Our list of phases has no other structure of this formula, so none was compared."], "values": {"formation_energy_eV_per_atom": -0.504, "energy_above_hull_meV_per_atom": 38, "cohesive_energy_eV_per_atom": 3.5, "band_gap_eV": 0.0, "states_at_fermi_level_per_eV_per_atom": 0.32, "unenhanced_sommerfeld_coefficient_mJ_per_K2_per_mol_of_atoms": 0.75, "density_g_per_cm3": 8.09, "volume_Å3_per_atom": 13.37, "magnetic_order": "none", "dimensions_of_bonding": 3, "is_polar": false, "nearest_neighbours_Å": {"Li–Pd": 2.58, "Pd–As": 2.59}, "neighbours": {"Li1": "8 Pd at 2.59 Å, 2 Li at 2.86 Å and 4 As at 3.05 Å", "Li2": "8 Pd (4 at 2.58 and 4 at 2.61 Å), 5 Li (1 at 2.86 and 4 at 3.05 Å) and 1 As at 2.91 Å", "Pd": "6 Li (2 at 2.58, 2 at 2.59 and 2 at 2.61 Å), 2 As at 2.59 Å and 6 Pd (1 at 2.88, 1 at 2.89 and 4 at 3.05 Å)", "As": "8 Pd at 2.59 Å and 6 Li (2 at 2.91 and 4 at 3.05 Å)"}, "lowest_mixture_of_other_formulas": [{"formula": "Li2Pd5As", "space_group": "Pbam", "share_of_atoms": 0.667, "formation_energy_eV_per_atom": -0.504, "structure_is_from": "Alexandria"}, {"formula": "Li3As", "space_group": "P6_3/mmc", "share_of_atoms": 0.167, "formation_energy_eV_per_atom": -0.823, "structure_is_from": "the Materials Project"}, {"formula": "LiPd", "space_group": "P-6m2", "share_of_atoms": 0.167, "formation_energy_eV_per_atom": -0.413, "structure_is_from": "the Materials Project"}], "energy_above_that_mixture_meV_per_atom": 38}, "structure": {"cell": {"a": 4.306, "c": 11.539}, "sites": [["Li", "2a", 0, 0, 0], ["Li", "4e", 0, 0, 0.248], ["Pd", "8g", 0, 0.5, 0.1247], ["As", "2b", 0, 0, 0.5]], "relaxed_in": "r²SCAN", "before_relaxation": {"source": "a calculated one from the Alexandria database", "space_group": "I4/mmm", "cell": {"a": 4.342, "c": 11.65}, "sites": [["Li", "2a", 0, 0, 0], ["Li", "4e", 0, 0, 0.2482], ["Pd", "8g", 0, 0.5, 0.1245], ["As", "2b", 0, 0, 0.5]]}}, "notes_on_the_results": {"notes": ["Through its 4 As, Li1 shares edges with 4 Li, and corners with 12 Li (Li–As–Li 90 to 180°). Through its 1 As, Li2 shares corners with 5 Li (Li–As–Li 90 to 180°). That count leaves out Pd.", "The relaxed crystal is itself among the listed phases, one from Alexandria.", "No lower state came from starting with parallel spins."]}, "run_times": {"relaxation_and_ground_state": ["The learned potential PET-MAD, first guess at the structure, which DFT may not use (8 atoms): 11 s on 4 vCPUs (AMD EPYC).", "r²SCAN single point, 5 runs (8 atoms): from 11 s (288 k-points, light settings) to 23 s (864 k-points) on 4 vCPUs (Intel Xeon), summing to 80 s.", "r²SCAN relaxation (8 atoms, 400 k-points, 8 steps): 33 s on 4 vCPUs (Intel Xeon).", "r²SCAN relaxation (8 atoms, 864 k-points, 4 steps): 9 s on 16 vCPUs (Intel Xeon).", "r²SCAN single point with band energies (8 atoms, 400 k-points, bands at 184 k-points): 35 s on 4 vCPUs (Intel Xeon).", "Together these used 13 vCPU-minutes."]}}